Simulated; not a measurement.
{"formula": "CdZnGe2P4", "space_group": "I-4", "property": "Raman spectrum", "method": {"name": "harmonic modes at Γ, from force constants, Born charges and Raman tensors by perturbation theory in r²SCAN, with Placzek's formula for a powder's areas at 532 nm and 300 K, off resonance", "program": "The DFT code, with our own scripts for the modes, their symmetries and their areas", "known_error": "In our tests on 40 insulators, half of 110 measured Raman lines were met within 1.4%, and nine in ten within 7%; the line of largest area was the one that is measured strongest in 8 of 10 crystals (whose spectra we took from memory), and no efficiency was set against a measured one."}, "notes": ["Strongest means of largest area. Widths aren't calculated, and a narrow line may stand taller.", "Only a few kinds of bond are examined in naming a mode's motion, so it may also stretch others.", "The remaining notes are on the crystal's structure and ground state.", "The gap in r²SCAN is typically 20 to 30% too narrow, by our tests."], "caution": "Some of these results are doubtful; see the notes after them.", "values": {"lines_allowed_by_symmetry": 15, "strongest_line_cm-1": 308, "strongest_line_percent_of_area": 29, "strongest_line_efficiency_1e-9_per_cm_per_sr": 2300, "total_efficiency_1e-9_per_cm_per_sr": 8000, "lines": [{"frequency_cm-1": 80, "symmetry": "E", "area_percent_of_strongest": 14, "kinetic_energy_and_motion": "Cd 45%, Zn 26%, P 17%"}, {"frequency_cm-1": 95, "symmetry": "B", "area_percent_of_strongest": 13, "kinetic_energy_and_motion": "Cd 61%, Ge 26%"}, {"frequency_cm-1": 116, "symmetry": "B", "area_percent_of_strongest": 9, "kinetic_energy_and_motion": "Zn 60%, Ge 30%"}, {"frequency_cm-1": 134, "symmetry": "E", "area_percent_of_strongest": 58, "kinetic_energy_and_motion": "Ge 55%, Zn 20%, P 17%"}, {"frequency_cm-1": 190, "symmetry": "E", "area_percent_of_strongest": 3, "kinetic_energy_and_motion": "Ge 51%, Zn 29%"}, {"frequency_cm-1": 233, "symmetry": "B", "area_percent_of_strongest": 6, "kinetic_energy_and_motion": "Ge 74%"}, {"frequency_cm-1": 305, "symmetry": "E", "area_percent_of_strongest": 12, "kinetic_energy_and_motion": "P 84%; stretches Zn–P"}, {"frequency_cm-1": 308, "symmetry": "A", "area_percent_of_strongest": 100, "kinetic_energy_and_motion": "P 100%; stretches Zn–P"}, {"frequency_cm-1": 312, "symmetry": "B", "area_percent_of_strongest": 6, "kinetic_energy_and_motion": "P 78%"}, {"frequency_cm-1": 320, "symmetry": "A", "area_percent_of_strongest": 60, "kinetic_energy_and_motion": "P 100%"}, {"frequency_cm-1": 350, "symmetry": "E", "area_percent_of_strongest": 3, "kinetic_energy_and_motion": "P 70%, Ge 26%; stretches Ge–P"}, {"frequency_cm-1": 354, "symmetry": "A", "area_percent_of_strongest": 5, "kinetic_energy_and_motion": "P 100%; stretches Ge–P"}, {"frequency_cm-1": 366, "symmetry": "B", "area_percent_of_strongest": 17, "kinetic_energy_and_motion": "P 87%; stretches Ge–P"}, {"frequency_cm-1": 372, "symmetry": "E", "area_percent_of_strongest": 28, "kinetic_energy_and_motion": "P 77%, Ge 23%; stretches Ge–P"}, {"frequency_cm-1": 392, "symmetry": "B", "area_percent_of_strongest": 15, "kinetic_energy_and_motion": "P 81%, Ge 18%; stretches Ge–P"}], "optical_modes_by_where_symmetry_allows_them": {"Raman": "3A", "Raman and infrared": "6B + 6E"}, "mean_electronic_permittivity": 10.8}, "structure": {"cell": {"a": 5.594, "c": 10.817}, "sites": [["Cd", "2a", 0, 0, 0], ["Zn", "2c", 0, 0.5, 0.25], ["Ge", "2b", 0, 0, 0.5], ["Ge", "2d", 0, 0.5, 0.75], ["P", "8g", 0.2311, 0.2379, 0.6302]], "relaxed_in": "r²SCAN", "starting_structure": "a calculated one from the Open Quantum Materials Database"}, "ground_state": {"method": "r²SCAN", "program": "dft", "energy_above_hull_meV_per_atom": 12, "magnetic_order": "none"}, "notes_on_the_results": {"notes": ["In the vibration at 308 cm⁻¹, with the largest move of an atom taken as 0.1 Å, the first-order changes of length include 0.00 to +0.06 Å for Ge–P (2.33 to 2.35 Å long), −0.09 Å for Zn–P (2.39 Å long) and +0.04 Å for Cd–P (2.53 Å long).", "For the three strongest lines, the sites with at least 15% of the kinetic energy are: P (100%) in the A line at 308 cm⁻¹; P (100%) in the A line at 320 cm⁻¹; Ge1 (36%), Zn (20%), Ge2 (19%) and P (17%) in the E line at 134 cm⁻¹. An element's sites are numbered in the structure's order.", "With a least direct gap of only 1.42 eV in r²SCAN, the Raman strengths are rough, and in our test a gap of 1.2 eV gave ZnO the wrong strongest line. They grow fast as a gap narrows, so any error in the gap shows in them, and a laser of 2.33 eV that is near the real gap, or above it, gives other strengths, by resonance.", "Polar modes are given at their transverse frequencies, with only the Raman area that is scattered within about 15 cm⁻¹ of those. Their longitudinal and oblique waves scatter at other frequencies, up to 399 cm⁻¹, and are left out of the lines, the total and the shares.", "A separate calculation of its harmonic spectrum, by frozen waves, found no imaginary mode at its own wavevectors."]}, "run_times": {"this_property": ["r²SCAN DFPT Γ-point phonons, permittivity and Born charges with their ground state (8 atoms, 128 k-points, 9×9×9 k-mesh for the density and further k-points of its own for the field's response): 1.7 min on 16 vCPUs (AMD EPYC).", "r²SCAN DFPT Raman tensors and χ⁽²⁾ with their ground state (8 atoms, 4×4×4 k-mesh, 9×9×9 k-mesh for the density and further k-points of its own for the field's response): 9.4 min on 16 vCPUs (AMD EPYC).", "Together these used 3.0 vCPU-hours."]}}